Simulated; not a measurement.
{"property": "hyperfine couplings of a paramagnetic defect, as ESR and ENDOR would see them", "host": "monoclinic ZrO₂", "formula": "ZrO2", "defect": "C on a site of O next to Ge on a site of Zr", "symbol": "C_O–Ge_Zr", "charge": 1, "spin_S": "1/2", "lies_on": "site 1 of O's 2 kinds (4 Zr at a mean 2.21 Å in the crystal)", "method": "Every coupling is calculated by DFT, and not measured, in the plane-wave PAW program VASP 6.6.1 (a patched build), with the tensors as in Szász, Hornos, Marsman and Gali (Phys. Rev. B 88, 075202). Each is under its method's name: the screened hybrid HSE06; DD-PBE0, an unscreened hybrid with a share of 1/ε∞ = 0.206 of exact exchange (with ε∞ from r²SCAN in our DFT code); the meta-GGA r²SCAN; or the GGA PBEsol. With less exact exchange a trapped carrier tends to spread further. The cell has 144 sites, on r²SCAN's lattice from our DFT code, with the Γ point alone, a cutoff of 400 eV and the PAW files C, Ge_d_GW, O and Zr_sv_GW. The starting structure and the spin came from an earlier search over sites, shapes and spins, in r²SCAN and HSE06 in our DFT code. HSE06 relaxed it at that spin, aiming at forces under 0.05 eV/Å. Each method was then made self-consistent at that one structure and spin, from HSE06's orbitals. The contact term includes VASP's perturbative term for the core's polarisation at C and O, which VASP finds with a GGA's potential in every method. It leaves out the frozen core's polarisation at Ge and Zr. The calculation is scalar-relativistic, with no spin–orbit coupling, and so has no g shift and no orbital term. It has no vibrations either. Nuclear spins, moments and abundances are from EasySpin's table, after Stone (IAEA INDC(NDS)-0658 and 0650).", "lab_check": "For nuclei other than transition-metal guests' own, the method passed its check against 73 measured couplings of 45 centres: HSE06's median error in a coupling's size was 7%, with 65 within 30%. DD-PBE0's was 7%, r²SCAN's 10% and PBEsol's 19%. HSE06's median error in 16 measured quadrupole couplings' sizes was 8%, and 58 of 71 centres had the point group of their source's model. Signs weren't checked, and many of the measured values were read from abstracts or from others' tables. Another 8 measured centres have no finished calculation.", "known_error": "In tests in HSE06 on a few centres, the largest coupling of the atom with the most spin changed by up to 7% in a cell twice as large (5 centres, in SiC, AlN, Si₃N₄ and HfO₂), by up to 3% with a higher cutoff and finer grids (9 centres), and by under 1% when relaxed further (10). In the first two of those tests, weaker couplings changed by up to 11% and 6%. All of those were at the Γ point. For five more centres in smaller cells of InGaZnO₄, In₂O₃ and ZnO, three of them at a mean-value point, the higher cutoff and finer grids changed none by over 4%. In narrower gaps the spin reaches further, and the errors are larger: for Se⁺ in Si, in PBEsol, 512 sites on a mesh changed the nearest Si's coupling by about 20%, and a weaker one by over a factor of two. Each PAW file was tested on a few small radicals or free ions, against all-electron X2C in PySCF in the same functional, with the coupling's operator by our own code. Each isotope below has VASP's error in a for the worst test with s-like spin, and for the worst with pure p or d spin, whose a comes from polarisation alone, where there was such a test. Those errors are percentages of the all-electron HSE06 value, and a positive one lies on the side away from zero. With p or d spin, much of r²SCAN's and PBEsol's difference from HSE06 in a is this error in the core's treatment, so b and the atoms' spins compare the functionals more fairly. The field gradients weren't tested in that way. Quadrupole couplings of B, Zn, Ga, Ge and In may be somewhat off. Searching 61 defects again, with three times the random moves, found a lower state at 7 of their 183 stable charges (4%).", "definitions": "Couplings are for H = S·A·I, with the state's whole spin S, and include the sign of the isotope's magnetic moment. The isotropic part a is the contact term. The axial part b is half of the dipolar principal value of largest size, so an axial tensor has a + 2b along its axis and a − b across it. At g = 2, 28.0 MHz splits a line by 1 mT. Vzz is the electric field gradient's principal value of largest size, and η is |Vxx − Vyy|/|Vzz|. In the methods other than HSE06, b and Vzz are from the principal values whose axes lie nearest to HSE06's. An atom's spin is the net spin, in electrons, of all the space that is nearer to it than to any other atom, so a vacancy's is shared among its neighbours. The parts by angular momentum are those within its PAW sphere, which misses much of a diffuse orbital and can take in some of a neighbour's. Places are in Å from the defect's middle. They and the axes are in the Cartesian frame of the primitive cell below. A small v is a vacancy.", "notes": ["In the search this charge was never the lowest, at any Fermi level in the gap, so it would be seen only out of equilibrium, as after light or irradiation.", "A small a of Zr is rough, and wasn't used in finding the point group. The couplings were calculated with VASP's fine grid doubled. "], "structure_in_HSE06": {"in_words": "One Ge lies 0.51 Å from a 7-fold site of Zr, with 3 O at 1.78 to 1.81 Å and 1 C at 1.90 Å. One C lies between the sites, with 1 O at 1.41 Å, 1 Ge at 1.90 Å and 2 Zr at 2.33 to 2.72 Å. A 4-fold site of O is empty, 2.51 Å from the Ge and 1.18 Å from the C. Those two atoms are 1.90 Å apart.", "atoms_as_element_x_y_z_spin": ["Ge 0.81 -0.68 0.96 0.01", "C -0.50 -0.22 -0.34 0.72", "O -0.87 -1.47 -0.88 0.12", "O 2.15 0.49 1.10 0.00", "O 1.11 -1.23 2.64 0.00", "O 1.52 -2.10 0.09 0.01", "Zr -1.94 1.97 0.40 0.01", "Zr -1.56 -0.11 -2.41 0.00", "Zr 0.88 2.54 -1.92 0.00", "O -2.60 1.40 -1.54 0.00", "O -1.29 -1.81 1.86 0.01", "O -0.74 3.46 -0.89 0.00", "O 0.07 1.02 -3.21 0.01", "O -0.82 1.07 2.04 0.02", "O 1.55 3.10 0.04 0.00", "O 2.49 1.34 -1.53 0.01", "Zr 2.91 -0.10 3.04 0.00"]}, "spin_on_all_atoms_by_element": {"HSE06": {"C": 0.72, "Ge": 0.01, "O": 0.22, "Zr": 0.04}, "DD-PBE0": {"C": 0.72, "Ge": 0.01, "O": 0.22, "Zr": 0.05}, "r²SCAN": {"C": 0.72, "Ge": 0.01, "O": 0.22, "Zr": 0.05}, "PBEsol": {"C": 0.66, "Ge": 0.01, "O": 0.25, "Zr": 0.07}}, "isotopes": {"¹³C": {"I": "1/2", "γ/2π_MHz/T": 10.708, "natural_abundance_percent": 1.07, "tests_on_radicals": {"with s-like spin": {"all_electron_a_in_HSE06_MHz": 288, "VASP's_error_percent": {"HSE06": 1, "r²SCAN": 9, "PBEsol": 5}}, "with pure p spin": {"all_electron_a_in_HSE06_MHz": 83.2, "VASP's_error_percent": {"HSE06": 5, "r²SCAN": 40, "PBEsol": 19}}, "VASP's_error_in_b_in_HSE06_percent": 3}}, "⁷³Ge": {"I": "9/2", "γ/2π_MHz/T": -1.49, "Q_barn": -0.19, "natural_abundance_percent": 7.73, "tests_on_radicals": {"with s-like spin": {"all_electron_a_in_HSE06_MHz": -209, "VASP's_error_percent": {"HSE06": -3, "r²SCAN": -4, "PBEsol": 0}}, "with pure p spin": {"all_electron_a_in_HSE06_MHz": -60.2, "VASP's_error_percent": {"HSE06": -12, "r²SCAN": -18, "PBEsol": 1}}, "VASP's_error_in_b_in_HSE06_percent": -1}}, "¹⁷O": {"I": "5/2", "γ/2π_MHz/T": -5.774, "Q_barn": -0.0256, "natural_abundance_percent": 0.038, "tests_on_radicals": {"with s-like spin": {"all_electron_a_in_HSE06_MHz": -275, "VASP's_error_percent": {"HSE06": 3, "r²SCAN": 15, "PBEsol": 6}}, "with pure p spin": {"all_electron_a_in_HSE06_MHz": -58.8, "VASP's_error_percent": {"HSE06": 5, "r²SCAN": 69, "PBEsol": 19}}, "VASP's_error_in_b_in_HSE06_percent": 2}}, "⁹¹Zr": {"I": "5/2", "γ/2π_MHz/T": -3.975, "Q_barn": -0.176, "natural_abundance_percent": 11.22, "tests_on_radicals": {"with pure d spin": {"all_electron_a_in_HSE06_MHz": 241, "VASP's_error_percent": {"HSE06": 16, "r²SCAN": 58}}, "with s-like spin": {"all_electron_a_in_HSE06_MHz": -255, "VASP's_error_percent": {"HSE06": -12, "r²SCAN": -9, "PBEsol": -10}}, "VASP's_error_in_b_in_HSE06_percent": 0}}}, "about_the_shells": "No symmetry was imposed on the runs. The approximate point group has those of the crystal's operations that keep the nearby atoms within 0.07 Å (0.2 Å in a flexible network, if its bonds match), and the main spins and their couplings within 15%, in HSE06 or on a mesh if one was run. Spins and tensors are averaged over it, since the supercell and its k-point often have less symmetry than the defect. Where they split like nuclei by more than that, the group found is too low. A shell is the nuclei of one element that lie about as far from the defect's middle and whose principal values match within about 5% of the largest, by symmetry or by chance. Its values are their mean, and its place, neighbours and axis are those of one of them. Only the defect's own atoms, those with the most spin and the most strongly coupled are given, and none that lies nearly as close to the defect's image in the next cell. The values are for one frozen structure, whose spin can be gathered on fewer atoms than ESR finds. A real centre that hops or tunnels between like distortions shows their average, and one on another of the host's sites may differ.", "approximate_point_group": "C1", "shells": [{"nucleus": "¹³C", "count": 1, "role": "the defect's own and the one with the most spin in HSE06", "place_Å": "-0.50 -0.22 -0.34", "neighbours": "1 O at 1.41 Å, 1 Ge at 1.90 Å and 2 Zr at 2.33 to 2.72 Å", "spin_on_each_atom": {"HSE06": 0.724, "DD-PBE0": 0.716, "r²SCAN": 0.72, "PBEsol": 0.66}, "spin_in_its_sphere_in_HSE06": {"s": 0.027, "p": 0.364}, "isotropic_a_MHz": {"HSE06": 101, "DD-PBE0": 97.0, "r²SCAN": 170, "PBEsol": 77.3}, "core's_part_of_a_in_HSE06_MHz": -78.8, "axial_b_MHz": {"HSE06": 68.0, "DD-PBE0": 67.5, "r²SCAN": 70.3, "PBEsol": 61.2}, "principal_values_in_HSE06_MHz": [237, 35.9, 30.7], "axis_of_b_in_HSE06": "0.76 0.01 -0.65"}, {"nucleus": "⁷³Ge", "count": 1, "role": "the defect's own", "place_Å": "0.81 -0.68 0.96", "from_the_nearest_atom_with_the_most_spin_Å": 1.9, "neighbours": "3 O at 1.78 to 1.81 Å and 1 C at 1.90 Å", "spin_on_each_atom": {"HSE06": 0.012, "DD-PBE0": 0.012, "r²SCAN": 0.01, "PBEsol": 0.014}, "spin_in_its_sphere_in_HSE06": {"s": -0.008, "d": 0.009}, "isotropic_a_MHz": {"HSE06": 29.0, "DD-PBE0": 28.0, "r²SCAN": 27.7, "PBEsol": 25.2}, "axial_b_MHz": {"HSE06": -1.37, "DD-PBE0": -1.36, "r²SCAN": -1.39, "PBEsol": -1.37}, "principal_values_in_HSE06_MHz": [31.1, 29.7, 26.3], "axis_of_b_in_HSE06": "-0.44 -0.16 0.88", "quadrupole_coupling_eQVzz/h_MHz": {"HSE06": 80.0, "DD-PBE0": 78.8, "r²SCAN": 76.4, "PBEsol": 71.5}, "η_in_HSE06": 0.22}, {"nucleus": "¹⁷O", "count": 1, "place_Å": "-0.87 -1.47 -0.88", "from_the_nearest_atom_with_the_most_spin_Å": 1.41, "neighbours": "1 C at 1.41 Å and 3 Zr at 2.15 to 2.43 Å", "spin_on_each_atom": {"HSE06": 0.123, "DD-PBE0": 0.124, "r²SCAN": 0.123, "PBEsol": 0.132}, "spin_in_its_sphere_in_HSE06": {"s": 0.002, "p": 0.091}, "isotropic_a_MHz": {"HSE06": -14.9, "DD-PBE0": -13.6, "r²SCAN": -27.4, "PBEsol": -6.8}, "core's_part_of_a_in_HSE06_MHz": 17.1, "axial_b_MHz": {"HSE06": -21.9, "DD-PBE0": -21.9, "r²SCAN": -20.9, "PBEsol": -22.1}, "principal_values_in_HSE06_MHz": [-58.6, 8.09, 5.84], "axis_of_b_in_HSE06": "0.82 0.06 -0.57", "quadrupole_coupling_eQVzz/h_MHz": {"HSE06": -7.29, "DD-PBE0": -7.24, "r²SCAN": -7.3, "PBEsol": -6.72}, "η_in_HSE06": 0.36}, {"nucleus": "¹⁷O", "count": 1, "place_Å": "-0.82 1.07 2.04", "from_the_nearest_atom_with_the_most_spin_Å": 2.73, "neighbours": "3 Zr at 2.09 to 2.18 Å", "spin_on_each_atom": {"HSE06": 0.02, "DD-PBE0": 0.021, "r²SCAN": 0.02, "PBEsol": 0.023}, "spin_in_its_sphere_in_HSE06": {"s": 0.001, "p": 0.013}, "isotropic_a_MHz": {"HSE06": -10.8, "DD-PBE0": -10.6, "r²SCAN": -11.1, "PBEsol": -9.3}, "core's_part_of_a_in_HSE06_MHz": 2.09, "axial_b_MHz": {"HSE06": -3.07, "DD-PBE0": -3.11, "r²SCAN": -3.22, "PBEsol": -3.33}, "principal_values_in_HSE06_MHz": [-17.0, -7.89, -7.62], "axis_of_b_in_HSE06": "-0.06 0.72 0.69", "quadrupole_coupling_eQVzz/h_MHz": {"HSE06": -1.11, "DD-PBE0": -1.13, "r²SCAN": -1.21, "PBEsol": -1.18}, "η_in_HSE06": 0.49}, {"nucleus": "⁹¹Zr", "count": 1, "place_Å": "0.81 -2.77 -1.85", "from_the_nearest_atom_with_the_most_spin_Å": 3.24, "neighbours": "7 O at 2.02 to 2.33 Å", "spin_on_each_atom": {"HSE06": 0.009, "DD-PBE0": 0.009, "r²SCAN": 0.011, "PBEsol": 0.013}, "spin_in_its_sphere_in_HSE06": {"s": 0.002, "p": 0.001, "d": 0.006}, "isotropic_a_MHz": {"HSE06": -7.96, "DD-PBE0": -8.1, "r²SCAN": -7.87, "PBEsol": -9.13}, "axial_b_MHz": {"HSE06": -1.42, "DD-PBE0": -1.47, "r²SCAN": -1.4, "PBEsol": -1.76}, "principal_values_in_HSE06_MHz": [-10.8, -6.78, -6.3], "axis_of_b_in_HSE06": "0.74 -0.62 -0.26", "quadrupole_coupling_eQVzz/h_MHz": {"HSE06": -38.2, "DD-PBE0": -38.2, "r²SCAN": -37.8, "PBEsol": -37.8}, "η_in_HSE06": 0.4}, {"nucleus": "⁹¹Zr", "count": 1, "place_Å": "-1.93 -3.20 0.44", "from_the_nearest_atom_with_the_most_spin_Å": 3.39, "neighbours": "7 O at 2.01 to 2.43 Å", "spin_on_each_atom": {"HSE06": 0.007, "DD-PBE0": 0.007, "r²SCAN": 0.008, "PBEsol": 0.009}, "spin_in_its_sphere_in_HSE06": {"s": 0.001, "p": 0.001, "d": 0.004}, "isotropic_a_MHz": {"HSE06": -5.83, "DD-PBE0": -5.87, "r²SCAN": -5.85, "PBEsol": -6.41}, "axial_b_MHz": {"HSE06": -1.71, "DD-PBE0": -1.75, "r²SCAN": -1.73, "PBEsol": -2.02}, "principal_values_in_HSE06_MHz": [-9.25, -4.17, -4.06], "axis_of_b_in_HSE06": "0.42 0.70 -0.58", "quadrupole_coupling_eQVzz/h_MHz": {"HSE06": -39.8, "DD-PBE0": -39.7, "r²SCAN": -39.0, "PBEsol": -39.0}, "η_in_HSE06": 0.27}, {"nucleus": "¹⁷O", "count": 1, "place_Å": "-3.14 0.53 1.12", "from_the_nearest_atom_with_the_most_spin_Å": 3.11, "neighbours": "3 Zr at 2.01 to 2.16 Å", "spin_on_each_atom": {"HSE06": 0.016, "DD-PBE0": 0.016, "r²SCAN": 0.017, "PBEsol": 0.019}, "spin_in_its_sphere_in_HSE06": {"p": 0.01}, "isotropic_a_MHz": {"HSE06": -3.67, "DD-PBE0": -3.53, "r²SCAN": -4.65, "PBEsol": -2.82}, "core's_part_of_a_in_HSE06_MHz": 1.65, "axial_b_MHz": {"HSE06": -2.25, "DD-PBE0": -2.28, "r²SCAN": -2.49, "PBEsol": -2.45}, "principal_values_in_HSE06_MHz": [-8.16, -1.47, -1.37], "axis_of_b_in_HSE06": "0.73 -0.53 -0.43", "quadrupole_coupling_eQVzz/h_MHz": {"HSE06": 0.5, "DD-PBE0": 0.45, "r²SCAN": 0.3, "PBEsol": 0.23}, "η_in_HSE06": 0.9}, {"nucleus": "¹⁷O", "count": 1, "place_Å": "-1.29 -1.81 1.86", "from_the_nearest_atom_with_the_most_spin_Å": 2.83, "neighbours": "3 Zr at 2.09 to 2.22 Å", "spin_on_each_atom": {"HSE06": 0.009, "DD-PBE0": 0.009, "r²SCAN": 0.009, "PBEsol": 0.01}, "spin_in_its_sphere_in_HSE06": {"s": 0.001, "p": 0.005}, "isotropic_a_MHz": {"HSE06": -5.25, "DD-PBE0": -5.19, "r²SCAN": -5.83, "PBEsol": -4.82}, "core's_part_of_a_in_HSE06_MHz": 0.78, "axial_b_MHz": {"HSE06": -1.39, "DD-PBE0": -1.39, "r²SCAN": -1.54, "PBEsol": -1.38}, "principal_values_in_HSE06_MHz": [-8.03, -3.92, -3.81], "axis_of_b_in_HSE06": "-0.25 -0.65 0.72", "quadrupole_coupling_eQVzz/h_MHz": {"HSE06": 0.87, "DD-PBE0": 0.86, "r²SCAN": 0.84, "PBEsol": 0.8}, "η_in_HSE06": 0.5}], "agreement_between_methods": {"about": "Each is against HSE06. The overlap is 1 − Σ|s − s′|/Σ(|s| + |s′|) over all atoms, and is 1 where their spins are the same. The counts and the mean are over the shells above that have a principal value of 5 MHz or more in HSE06, and the mean is of the changes' sizes, in the principal value whose axis lies nearest to that of HSE06's largest. DD-PBE0 has nearly HSE06's share of exact exchange in this host, so their agreement is little test.", "DD-PBE0": {"overlap_of_the_atoms'_spins": 0.99, "shells_with_the_same_sign_of_a": "8 of 8", "same_strongest_shell": true, "mean_change_in_the_largest_principal_value_percent": 2}, "r²SCAN": {"overlap_of_the_atoms'_spins": 0.99, "shells_with_the_same_sign_of_a": "8 of 8", "same_strongest_shell": true, "mean_change_in_the_largest_principal_value_percent": 11}, "PBEsol": {"overlap_of_the_atoms'_spins": 0.94, "shells_with_the_same_sign_of_a": "8 of 8", "same_strongest_shell": true, "mean_change_in_the_largest_principal_value_percent": 11}}, "host_crystal": {"space_group": "P2_1/c", "primitive_cell_Å": ["5.1534 0.0000 -0.0098", "0.0000 5.2249 0.0000", "-0.8617 0.0000 5.2606"], "supercell_matrix": [[-1, -2, -1], [1, -2, 1], [-2, 1, 1]], "nearest_image_Å": 12.5}, "run_times": ["a rough start in PBEsol or PBEsol+U, an HSE06 relaxation, and the couplings in HSE06 and then in the three other methods, in VASP (144 atoms): 14,751 s on 16 vCPUs (AMD EPYC)."]}